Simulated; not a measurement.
{"formula": "Na3Cd2NpSe6", "space_group": "C2/m", "property": "electric field gradients and quadrupole couplings", "method": {"name": "r²SCAN+rVV10", "program": "dft", "known_error": "In our tests on 74 crystals, none a known magnet or with a U, 83 quadrupole couplings lay typically 10% from the measured ones, but small ones can be far off, and in four salts with nearly degenerate d orbitals Fe's Mössbauer splittings were mostly 1.6 to 3 times too large."}, "notes": ["The gradients are for atoms at rest. Vzz is the tensor's principal value of largest size. A coupling is the size of eQVzz/h, for the isotope's tabulated quadrupole moment Q (Stone, IAEA, INDC(NDS)-0833, 2021). A site's number counts its element's sites in the structure's order.", "Spin–orbit coupling is left out, which can move the gradients at and beside Np. In our tests it moved some heavy elements' by next to nothing, and Bi's in Bi₂Se₃ by over half.", "The gradients are those of the magnetic state, whose order, uneven filling of the orbitals or slight distortion can give a site a gradient or an asymmetry that the structure's symmetry forbids. Where it makes a site's atoms differ, the largest is given. An NQR line leaves out the hyperfine field of that order, which would split it.", "The remaining notes are on the crystal's structure and ground state.", "A partly filled 5f shell has several states in r²SCAN, and a calculation can end in one that is up to 0.1 eV per atom above the lowest, with another gap and another ranking of the magnetic orders.", "The ground state's moments on neptunium are the spins alone, without the orbital moments that spin–orbit coupling brings. The real moments on neptunium, and their order, may be quite different, or they may vanish.", "r²SCAN puts the filled 5f levels of neptunium too high and the empty ones too low, so the real gap may be much wider than r²SCAN's.", "r²SCAN+rVV10 can choose the wrong magnetic order, or give one to a crystal that really has none."], "caution": "Some of these results are doubtful; see the notes after them.", "values": {"sites": {"Na1": {"Vzz_1e21_V_per_m2": 0.33, "asymmetry": 0.93, "Vzz_axis": "at 85° to its shortest bond (to Se)", "isotope": "23Na", "quadrupole_coupling_size_MHz": 0.821, "highest_NQR_line_MHz": 0.466}, "Na2": {"Vzz_1e21_V_per_m2": -0.24, "asymmetry": 0.2, "Vzz_axis": "at 28° to its shortest bond (to Se)", "isotope": "23Na", "quadrupole_coupling_size_MHz": 0.596, "highest_NQR_line_MHz": 0.3}, "Cd": {"Vzz_1e21_V_per_m2": 0.24, "asymmetry": 0.4}, "Np": {"Vzz_1e21_V_per_m2": null}, "Se1": {"Vzz_1e21_V_per_m2": -3.72, "asymmetry": 0.24}, "Se2": {"Vzz_1e21_V_per_m2": -3.53, "asymmetry": 0.05}}}, "structure": {"cell": {"a": 6.928, "b": 12.014, "c": 7.327, "beta": 108.36}, "sites": [["Na", "2a", 0, 0, 0], ["Na", "4g", 0, 0.3308, 0], ["Cd", "4h", 0, 0.1667, 0.5], ["Np", "2d", 0, 0.5, 0.5], ["Se", "4i", 0.2516, 0, 0.7313], ["Se", "8j", 0.2406, 0.3369, 0.7321]], "relaxed_in": "r²SCAN+rVV10", "starting_structure": "a calculated one from the Alexandria database"}, "ground_state": {"method": "r²SCAN+rVV10", "program": "dft", "energy_above_hull_meV_per_atom": 52, "magnetic_order": "antiferromagnetic"}, "notes_on_the_results": {"notes": ["In 10²¹ V/m², Vzz comes out as −1.51 (asymmetry 0.52) at Np. That isn't given as a value, since the f shell may be partly filled, and this calculation can't be relied on for which of its orbitals are filled.", "Where the asymmetry is near 1, Vzz's sign and axis say little."]}, "run_times": {"this_property": ["r²SCAN+rVV10 single point with electric field gradients (24 atoms, 80 k-points, spin-polarised): 93 s on 16 vCPUs (Intel Xeon)."]}}